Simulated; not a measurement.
{"formula": "Hf7ZrO16", "space_group": "I-4m2", "property": "surface energy and band edges", "of": {"face": "(1 0 1)", "terminations": ["2 O, with 2 O at 0.32 Å and 4 Hf at 0.90 Å beneath it as cut", "2 O, with 2 O at 0.32 Å and Hf3Zr at 0.90 Å beneath it as cut"]}, "method": {"name": "r²SCAN on a slab, with HSE06 for the band edges that are marked so", "program": "dft", "known_error": "In our tests on ten faces, ionisation energies were on average 0.4 eV off in HSE06 and 0.8 in r²SCAN, and up to 1.1 and 1.7 too low (MgO), and seven faces' affinities 0.3 and 0.4 eV off on average, and up to 0.9 and 1.2; the surface energy is untested."}, "notes": ["The band edges are the crystal's own, and leave out the face's states in the gap, which either side may hold.", "The cut breaks 15.5 Hf–O (2.06 to 2.40 Å) and 2.2 Zr–O (2.39 Å) bonds per nm², for the two new faces together.", "The slab's two sides differ, so its energy and stress are their means, and any pair of numbers is in the order of the terminations.", "The slab is bare and stoichiometric. A learned potential (PET-OMat) chose its cut and starting positions, from which r²SCAN relaxed it, with its middle held. A reconstruction may have been missed.", "The values leave out spin–orbit coupling.", "The remaining notes are on the crystal's structure and ground state.", "The gap in r²SCAN is typically 20 to 30% too narrow, by our tests."], "structure": {"cell": {"a": 7.16, "c": 10.412}, "sites": [["Hf", "2a", 0, 0, 0], ["Hf", "4f", 0, 0.5, 0.0005], ["Hf", "8h", 0.2501, 0.7501, 0.25], ["Zr", "2b", 0, 0, 0.5], ["O", "8i", 0.2484, 0, 0.152], ["O", "8i", 0.2504, 0, 0.9021], ["O", "8i", 0.2503, 0, 0.6521], ["O", "8i", 0.2515, 0, 0.4013]], "relaxed_in": "r²SCAN", "starting_structure": "an ordered model of a disordered alloy, made by putting other elements into a structure from the Materials Project or the Crystallography Open Database and relaxing it with the learned potential PET-OMat", "slab": {"atoms": 72, "thickness_A": 17.7, "surface_cell": {"a": 7.16, "b": 7.26, "gamma": 119.5}}}, "values": {"mean_surface_energy_J_per_m2": 1.34, "ionisation_energy_eV": [7.57, 7.52], "electron_affinity_eV": [2.47, 2.42], "ionisation_energy_hse06_eV": [8.23, 8.19], "electron_affinity_hse06_eV": [2.01, 1.97], "filled_surface_states_above_valence_top_eV": 0.54, "mean_tensile_surface_stress_averaged_over_directions_N_per_m": 5.0, "outer_atoms_move_out_from_slab_middle_A": [{"O": -0.07}, {"O": -0.07}]}, "ground_state": {"method": "r²SCAN", "program": "dft", "energy_above_hull_meV_per_atom": 45, "magnetic_order": "none"}, "notes_on_the_results": {"notes": ["Another cut of this face gives 1.34 J/m², as the mean of its two sides."]}, "run_times": {"this_property": ["The learned potential PET-OMat, first guess at the structure, which DFT may not use (24 atoms): 11 s on 4 vCPUs (AMD EPYC).", "The learned potential PET-OMat, screening and relaxations of candidate slabs, 3 runs (at most 128 atoms): from 1.7 min (1 face) to 6.8 min (13 faces) on 16 vCPUs, summing to 12 min.", "r²SCAN single point, 11 runs (cell with vacuum): from 12 s (48 atoms, 9 k-points) to 81 s (120 atoms, 6 k-points) on 16 vCPUs (AMD EPYC), summing to 5.6 min.", "r²SCAN single point, 7 runs: from 23 s to 46 s (both of those: 24 atoms, 45 k-points) on 4 vCPUs, summing to 4.0 min.", "r²SCAN relaxation in a fixed cell, 8 runs (cell with vacuum): from 20 s (48 atoms, 9 k-points, 5 steps) to 4.0 min (120 atoms, 6 k-points, 9 steps) on 16 vCPUs (AMD EPYC), summing to 9.0 min.", "r²SCAN single point with band energies, 4 runs (cell with vacuum): from 58 s (72 atoms, 9 k-points, bands at 16 k-points) to 3.1 min (120 atoms, 6 k-points, bands at 14 k-points) on 16 vCPUs, summing to 6.4 min.", "r²SCAN single point with band energies (24 atoms, 3×3×3 k-mesh, bands at 1 k-point): 11 s on 4 vCPUs (AMD EPYC).", "HSE06 single point with band energies (24 atoms, 3×3×3 k-mesh, bands at 4 k-points): 61 s on 16 vCPUs (Intel Xeon).", "HSE06 single point, 3 runs (48 atoms, 4 k-points, cell with vacuum): 7.9 to 9.0 min each on 16 vCPUs (AMD EPYC), summing to 25 min.", "HSE06 single point (72 atoms, 4 k-points, cell with vacuum): 31 min on 32 vCPUs (AMD EPYC).", "Together these used 32 vCPU-hours.", "These runs were for 4 cuts of its faces together."]}}